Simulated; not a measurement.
{"formula": "LiSbF4", "space_group": "P2_13", "property": "electronic permittivity and Born charges", "method": {"name": "HSE06 perturbation theory, with the ions held, on the structure from r²SCAN", "program": "dft", "known_error": "In our tests of HSE06 on 19 crystals without moments, the electronic permittivity was typically 2% from the measured one, and at worst 35% too low."}, "notes": ["The indices and the reflectance, at normal incidence, hold well below the gap and above the vibrations, and the polarisability is by Clausius and Mossotti's relation.", "Tensors have x along a and y in the plane of a and b, and a Born tensor is that of the atom at its site's listed position, with a row for each direction of the field. An element's sites are numbered in the structure's order.", "The structure's stability wasn't tested in HSE06.", "The values leave out spin–orbit coupling.", "The remaining notes are on the crystal's structure and ground state.", "The gap of a halide in r²SCAN is typically 25 to 35% too narrow, by our tests."], "caution": "The crystal's structure or ground state is in some doubt; see the notes after the results.", "structure": {"cell": {"a": 6.845}, "sites": [["Li", "4a", 0.0837, 0.0837, 0.0837], ["Sb", "4a", 0.3999, 0.3999, 0.3999], ["F", "4a", 0.928, 0.928, 0.928], ["F", "12b", 0.039, 0.6252, 0.1806]], "relaxed_in": "r²SCAN", "starting_structure": "a calculated one from the Materials Project"}, "values": {"electronic_permittivity": 2.48, "refractive_index": 1.57, "principal_refractive_indices": [1.574, 1.574, 1.574], "birefringence": 0.0, "reflectance_below_the_gap": 0.05, "electronic_polarisability_Å3_per_formula_unit": 6.32, "electronic_permittivity_tensor": [[2.48, 0, 0], [0, 2.48, 0], [0, 0, 2.48]], "born_charges_e": [{"site": "Li", "mean": 1.18, "tensor": [[1.18, -0.03, 0.08], [0.08, 1.18, -0.03], [-0.03, 0.08, 1.18]]}, {"site": "Sb", "mean": 3.69, "tensor": [[3.69, -0.35, -0.24], [-0.24, 3.69, -0.35], [-0.35, -0.24, 3.69]]}, {"site": "F1", "mean": -1.48, "tensor": [[-1.48, 0.29, 0.38], [0.38, -1.48, 0.29], [0.29, 0.38, -1.48]]}, {"site": "F2", "mean": -1.13, "tensor": [[-0.83, 0.09, 0.2], [0.16, -0.62, -0.14], [0.35, 0.12, -1.94]]}]}, "ground_state": {"method": "r²SCAN", "program": "dft", "energy_above_hull_meV_per_atom": 0, "magnetic_order": "none"}, "notes_on_the_results": {"notes": ["The remaining notes are on the crystal's structure and ground state.", "In a separate calculation of its elastic constants at 0 K, a strain lowered the structure's energy, so it came out mechanically unstable. These values are for it undistorted.", "Learned potentials relaxed some other structures of this formula and put them higher, and DFT didn't calculate them, so one may still be lower."]}, "run_times": {"this_property": ["HSE06 single point (24 atoms, 3×3×3 k-mesh): 20 s on 16 vCPUs (AMD EPYC).", "HSE06 DFPT permittivity and Born charges with their ground state (24 atoms, 3×3×3 k-mesh, further k-points of its own for the field's response): 40 s on 32 vCPUs (AMD EPYC).", "Together these used 27 vCPU-minutes."]}}